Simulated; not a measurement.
{"series": "Core levels after a step on α-cristobalite SiO₂(101) with 4.9 single silanols per nm²: M(NtBu)₂(NMe₂)₂ binds at O–H and loses NMe₂ as HNMe₂", "what_changes": "the central atom M", "about": "These values are gathered from the members' own records, and the series may have further members that aren't given here. A pair of members is compared in the methods that have both. The methods disagree on it if two put it in opposite orders, each by more than any stated margin, and it's otherwise too close to tell if one is within that margin. Signs are counted likewise. A percentage is null where the mean size is within the margin. Agreement between methods doesn't show that they're right.", "quantities": [{"quantity": "N 1s binding energy from the clean face's vacuum level, in eV", "methods_and_checks": ["Plane-wave PAW DFT in VASP 6.6.1, as the difference of total energies with and without a core hole, corrected on a surface for the hole's periodic images. Each functional takes the same structure, which r²SCAN+rVV10 in our DFT code relaxed, mostly from a learned potential's proposal. Each element's binding energies are tied to one measured line, so the functionals' agreement on their size shows little, and it's their changes between members that test them. The runs have a frozen core, and on our test molecules r²SCAN's 2p shifts of Al, Si, P and S were on average 6 to 7% larger than all-electron PySCF's, by up to 0.6 eV, and some metals' were off by as large a share or more. A small shift whose initial- and final-state parts nearly cancel can be off by a larger one. A member with unlike atoms of an element gives the sort that its note names. Unless the quantity names an element, that atom can be of another element from one member to the next, as the one that binds comes first. Outside metals each face has its own zero, its vacuum level, so a change of binding energy between faces includes that of their potentials, and spectra wouldn't show it as it stands. Members can differ in their site and coverage, and their own records have the known errors."], "members": [{"member": "Mo", "note": "1s of N in C10H24MoN3, bonded to C and Mo; its sort is unchecked against measurements", "r²SCAN": 402.78, "HSE06": 402.9, "PBEsol": 402.97}, {"member": "W", "note": "1s of N in C10H24N3W, bonded to C and W; its sort is unchecked against measurements", "r²SCAN": 402.66, "HSE06": 402.75, "PBEsol": 402.81}], "agreement": {"margin": 0.1, "all methods": {"on_each_member's_sign": {"agree": 2, "disagree": 0}, "on_each_pair's_order": {"agree": 1, "disagree": 0}}, "HSE06 against r²SCAN": {"on_each_member's_sign": {"agree": 2, "disagree": 0}, "on_each_pair's_order": {"agree": 1, "disagree": 0}, "mean_difference": 0.105, "mean_absolute_difference_as_percent_of_the_mean_size": 0.0, "mean_absolute_difference_in_changes_between_members_as_percent_of_their_mean_size": 25.0}, "PBEsol against r²SCAN": {"on_each_member's_sign": {"agree": 2, "disagree": 0}, "on_each_pair's_order": {"agree": 1, "disagree": 0}, "mean_difference": 0.17, "mean_absolute_difference_as_percent_of_the_mean_size": 0.0, "mean_absolute_difference_in_changes_between_members_as_percent_of_their_mean_size": 33.3}}}, {"quantity": "C 1s binding energy from the clean face's vacuum level, in eV", "methods_and_checks": ["Plane-wave PAW DFT in VASP 6.6.1, as the difference of total energies with and without a core hole, corrected on a surface for the hole's periodic images. Each functional takes the same structure, which r²SCAN+rVV10 in our DFT code relaxed, mostly from a learned potential's proposal. Each element's binding energies are tied to one measured line, so the functionals' agreement on their size shows little, and it's their changes between members that test them. The runs have a frozen core, and on our test molecules r²SCAN's 2p shifts of Al, Si, P and S were on average 6 to 7% larger than all-electron PySCF's, by up to 0.6 eV, and some metals' were off by as large a share or more. A small shift whose initial- and final-state parts nearly cancel can be off by a larger one. A member with unlike atoms of an element gives the sort that its note names. Unless the quantity names an element, that atom can be of another element from one member to the next, as the one that binds comes first. Outside metals each face has its own zero, its vacuum level, so a change of binding energy between faces includes that of their potentials, and spectra wouldn't show it as it stands. Members can differ in their site and coverage, and their own records have the known errors."], "members": [{"member": "Mo", "note": "1s of C in C10H24MoN3, bonded to 3 H and N; its sort is unchecked against measurements", "r²SCAN": 291.23, "HSE06": 291.25, "PBEsol": 291.18}, {"member": "W", "note": "1s of C in C10H24N3W, bonded to 3 H and N; its sort is unchecked against measurements", "r²SCAN": 291.23, "HSE06": 291.25, "PBEsol": 291.18}], "agreement": {"margin": 0.1, "all methods": {"on_each_member's_sign": {"agree": 2, "disagree": 0}, "on_each_pair's_order": {"agree": 0, "disagree": 0, "too_close_to_tell": 1}}, "HSE06 against r²SCAN": {"on_each_member's_sign": {"agree": 2, "disagree": 0}, "on_each_pair's_order": {"agree": 0, "disagree": 0, "too_close_to_tell": 1}, "mean_difference": 0.02, "mean_absolute_difference_as_percent_of_the_mean_size": 0.0, "mean_absolute_difference_in_changes_between_members_as_percent_of_their_mean_size": null}, "PBEsol against r²SCAN": {"on_each_member's_sign": {"agree": 2, "disagree": 0}, "on_each_pair's_order": {"agree": 0, "disagree": 0, "too_close_to_tell": 1}, "mean_difference": -0.05, "mean_absolute_difference_as_percent_of_the_mean_size": 0.0, "mean_absolute_difference_in_changes_between_members_as_percent_of_their_mean_size": null}}}, {"quantity": "shift from the substrate's own line, of a surface atom that the species has changed, in eV", "methods_and_checks": ["Plane-wave PAW DFT in VASP 6.6.1, as the difference of total energies with and without a core hole, corrected on a surface for the hole's periodic images. Each functional takes the same structure, which r²SCAN+rVV10 in our DFT code relaxed, mostly from a learned potential's proposal. Each element's binding energies are tied to one measured line, so the functionals' agreement on their size shows little, and it's their changes between members that test them. The runs have a frozen core, and on our test molecules r²SCAN's 2p shifts of Al, Si, P and S were on average 6 to 7% larger than all-electron PySCF's, by up to 0.6 eV, and some metals' were off by as large a share or more. A small shift whose initial- and final-state parts nearly cancel can be off by a larger one. A member with unlike atoms of an element gives the sort that its note names. Unless the quantity names an element, that atom can be of another element from one member to the next, as the one that binds comes first. Outside metals each face has its own zero, its vacuum level, so a change of binding energy between faces includes that of their potentials, and spectra wouldn't show it as it stands. Members can differ in their site and coverage, and their own records have the known errors."], "members": [{"member": "Mo", "note": "1s of surface O bonded to Si, and to Mo of the species; its sort is unchecked against measurements", "r²SCAN": -1.36, "HSE06": -1.35, "PBEsol": -1.29}, {"member": "W", "note": "1s of surface O bonded to Si, and to W of the species; its sort is unchecked against measurements", "r²SCAN": -1.04, "HSE06": -1.02, "PBEsol": -0.98}], "agreement": {"margin": 0.1, "all methods": {"on_each_member's_sign": {"agree": 2, "disagree": 0}, "on_each_pair's_order": {"agree": 1, "disagree": 0}}, "HSE06 against r²SCAN": {"on_each_member's_sign": {"agree": 2, "disagree": 0}, "on_each_pair's_order": {"agree": 1, "disagree": 0}, "mean_difference": 0.015, "mean_absolute_difference_as_percent_of_the_mean_size": 1.3, "mean_absolute_difference_in_changes_between_members_as_percent_of_their_mean_size": 3.1}, "PBEsol against r²SCAN": {"on_each_member's_sign": {"agree": 2, "disagree": 0}, "on_each_pair's_order": {"agree": 1, "disagree": 0}, "mean_difference": 0.065, "mean_absolute_difference_as_percent_of_the_mean_size": 5.4, "mean_absolute_difference_in_changes_between_members_as_percent_of_their_mean_size": 3.1}}}]}